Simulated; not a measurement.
{"formula": "CrSO4", "space_group": "Cmcm", "property": "magnetic ground state among collinear orders", "method": {"name": "r²SCAN+U (U = 1 eV on Cr)", "program": "dft", "known_error": "On oxides and halides with a U in our tests, it told rightly whether a magnet has a net moment or is an antiferromagnet in 158 of 184, missed measured ordered moments by 0.3 μB on average, and gave an order to 10 of 11 that really have none. Its competing phases and elements may have used any of our builds. Put on one zero, their energies agreed within 0.13 meV per atom in nine of ten, but about one magnetic run in fifty ended in another state."}, "notes": ["The moments are spins alone, and a site's is that within a sphere whose radius is about 0.4 of its atom's shortest bond.", "In our tests on oxides, the gap in r²SCAN with a U missed measured ones by 0.5 eV on average, and was about as often too wide as too narrow."], "caution": "Some of these results are doubtful; see the notes after them.", "structure": {"cell": {"a": 5.327, "b": 7.965, "c": 6.819}, "sites": [["Cr", "4a", 0, 0, 0], ["S", "4c", 0, 0.3466, 0.25], ["O", "8f", 0, 0.2446, 0.0705], ["O", "8g", 0.2279, 0.4549, 0.25]], "relaxed_in": "r²SCAN+U (U = 1 eV on Cr)", "starting_structure": "a calculated one from the Open Quantum Materials Database"}, "values": {"magnetic_order": "antiferromagnetic", "kind_of_order_is_decided_in_this_method": true, "net_moment_μB_per_formula_unit": 0.0, "site_moments_μB": {"Cr": [3.15, -3.15]}, "list_of_orders": [{"order": "the ground state's order (spins opposed in all of the Cr–Cr pairs at 3.44 Å and all at 4.78 Å)", "energy_meV_per_magnetic_atom": -5.5}, {"order": "spins opposed in all of the Cr–Cr pairs at 3.44 Å and half at 4.78 Å", "energy_meV_per_magnetic_atom": -5.3}, {"order": "spins opposed in half of the Cr–Cr pairs at 3.44 Å and half at 4.78 Å", "energy_meV_per_magnetic_atom": -2.6}, {"order": "spins opposed in half of the Cr–Cr pairs at 3.44 Å and all at 4.78 Å", "energy_meV_per_magnetic_atom": 0.0}, {"order": "parallel spins", "energy_meV_per_magnetic_atom": 0}]}, "ground_state": {"method": "r²SCAN+U", "program": "dft", "energy_above_hull_meV_per_atom": 150}, "notes_on_the_results": {"notes": ["By their coarse meshes of k-points, the list's energies can be several meV off.", "Another structure of this formula, one from the Materials Project in space group Pnma, lies 18 meV per atom below the crystal.", "Spins are opposed in all of the Cr–Cr pairs at 3.41 Å and in all at 4.79 Å. The spins form alternating (011) layers, 2.6 Å apart.", "This is the lowest state found from nine collinear starts. The list's distances and energies, per Cr, are from rougher runs with fewer k-points, on the structure relaxed from parallel spins. With the two compared states relaxed and with the full k-points, this state lies 6.4 meV per Cr below parallel spins. In rougher runs, whose k-points may differ, another magnetic order lies only 0.2 meV per Cr above the one that is given, and has a gap in r²SCAN+U that is about 0.5 eV wider. The list leaves out further states, from 0.0 up.", "The electrons with a U may settle in several states, and this is the lowest that a search found in this cell."]}}